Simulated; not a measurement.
{"step": "Si2Cl6* → SiCl2SiCl3* + Cl*", "covered_by": "PF3*, 2 in the cell, or 1.7 a nm²", "face": "NiSi₂(111)", "about": "Part of a network of reactions for the thermal atomic layer deposition of NiSi2 on itself. The slab was cut from the crystal at rev-vdW-DF2's lattice (a = 5.437 Å), and is 10.9 Å thick, with its lowest 50% of atoms held and Si outermost. In rev-vdW-DF2 it had the lowest surface energy of 18 endings of 9 low-index faces that aren't polar, each in its smallest cell, at chemical potentials midway between those of the film's equilibria with its two neighbouring solids. In rev-vdW-DF2's tests of this slab with Cl, CO and an adatom, a finer k-mesh than the energies' moved an energy of adsorption by up to 0.02 eV (2.5%), a wider cell (where the site was the same) by 0.009 eV (1.1%), and more held layers by 0.01 eV (1.2%), where the percentages are of those energies' mean size.", "method": "Plane-wave PAW DFT in our DFT code. rev-vdW-DF2 made the structures and vibrations, from starts that learned potentials proposed, and r²SCAN+rVV10, optB88-vdW and RPBE are single points on those structures. optB88-vdW is close kin to rev-vdW-DF2, so their agreement shows little. RPBE has no dispersion, so it binds large fragments too weakly, to the slab and to each other. A star marks what is adsorbed. Energies are electronic, with no zero-point energy unless they say so. PET-MAD ran with D3 dispersion. The slab is Ni36Si72, with its lowest 54 atoms held, in a cell of 1.15 nm² by 30 Å, with a dipole correction. Its k-mesh is 2×2 shifted for structures and 3×3 shifted for energies, which are extrapolated from a Gaussian smearing of 0.2 eV. Each energy had a search for lower electronic states. rev-vdW-DF2's also tested for a magnet, and the other methods have spin only where it found one. In a bond or a structure the slab's atoms are marked (s) and the layer's (l), and z is from the slab's highest atom under the layer alone. Atoms count as bonded within 1.22 times the sum of their covalent radii plus 0.1 Å, and hollows of different stacking aren't told apart. Wavenumbers are with the slab held still, so by the reduced mass the stretch of a bond to one of its atoms is too low, by up to about half where that atom is much the lighter. The layer is held still too, so the stretch of a heavy atom's bond to one of its light atoms can be several times too low. The layer's copies are spectators, and whatever the equation names is added to them. Every structure has that same count, which stay whole on the slab but are arranged anew, and its energy is taken against the layer alone, as its own search arranged it, which needn't be the lowest way. What is added can squeeze the spectators into the rest of a small cell, which can cost more than on a wide face at this coverage. Only a metal atom that is added, bare or in a complex, may bond to spectators, and not if one of its ligands is their like. Any other bond to one counts as another species, and so as another step. Whether such a layer would form, or last at a process's temperature, isn't tested here. Each reactant and product is at its lowest found, in a cell of its own with the whole layer. But Si2Cl6* was sought by landing the free molecule, so a lower form may lie behind a barrier. A path may pass through such a form, and the values still count from the given one.", "the_layer_alone_in_rev-vdW-DF2": {"copies_by_their_bonds": {"P to 1 Si": 2}}, "search": "The learned potential PET-MAD began 18 scans and 40 guesses with the bonds half made, tried tops in 112 further arrangements of the spectators, and refined the lowest.", "known_errors": ["Against 15 barriers of small molecules on Ru, Rh, Ir and NiAl, derived from measurements (three are those of functionals that match molecular beams, one of them RPBE), the mean absolute error was 0.41 eV (46% of the mean size) in rev-vdW-DF2, 0.50 (55%) in r²SCAN+rVV10, 0.35 (39%) in optB88-vdW and 0.16 (18%) in RPBE. On average rev-vdW-DF2 put the 7 from the gas 0.56 eV (77%) too low, the 5 splittings on the surface 0.29 eV (31%) too low and the 3 recombinations 0.28 eV (22%) too high. In rev-vdW-DF2, 29 differences between them of over 0.2 eV (0.87 on average) were 58% off, and 86% had the right sign. So rev-vdW-DF2 missed our pass mark (0.2 eV and 25%, with differences under 50% off and 85% right in sign). RPBE met it. Trends between faces are barely tested. No measured case had a halogen, a precursor or a large ligand, or was on Mo or a silicide.", "That check is of clean faces. Among spectators only two values were checked, water's binding among O on Ru and CO's barrier to burning among O on Rh (with 0.44 of a layer, against the measured 0.5), and the mean absolute error was 0.18 eV (20% of the mean size) in rev-vdW-DF2, 0.33 (37%) in r²SCAN+rVV10, 0.18 (21%) in optB88-vdW and 0.27 (30%) in RPBE. These are too few for a pass.", "A lower arrangement may exist. A fragment that is no step's reactant has seldom had such a start.", "Of 161 random states and tops on covered faces, a search twice as long from another seed found one lower by over 0.1 eV for 29 (18%), by 1.12 eV at most, and only a higher one for 25. It found one for 1 of the 2 that had none.", "In 14 random cases with no spin in the narrower cells, VASP's r²SCAN+rVV10 gave the saddles' heights over their two ends within 0.008 eV of this program's on average (1.0% of their mean size), and 0.04 eV at worst."], "outcome": "Its barrier is unknown, which doesn't show that the step is slow. At the top that was found, a spectator had reacted or been pushed off, or an atom of the slab had left its site. That may mean that the layer leaves it no room or reacts with it, or only that the search failed.", "doubts": ["Some of these results are doubtful; see the notes after them."], "notes_on_the_results": {"doubts": ["In rev-vdW-DF2 2 of 4 starts of Cl* didn't stay as they were. The lowest of those bonded to a spectator, or changed or pushed off one, 0.32 eV below the given state, which may be short-lived."]}, "run_times": ["a search for a fragment's layers with the learned potential PET-MAD (144 atoms): 3,262 s on 16 vCPUs (AMD EPYC).", "anneals by molecular dynamics, and relaxations with a learned potential, and not DFT (116 atoms): 118 s on one shared H100.", "relaxations with a learned potential, and not DFT (116 atoms): 2 s on one shared H100.", "rev-vdW-DF2 relaxation of a slab in our DFT code, 4 runs (116 atoms): 98 to 170 s each on 16 vCPUs (AMD EPYC).", "rev-vdW-DF2 single point on a slab in our DFT code, with a search for lower electronic states, 4 runs (116 to 124 atoms): 72 to 1,510 s each on 16 vCPUs (AMD EPYC, Intel Xeon).", "a search for a fragment's poses with the learned potential PET-MAD (116 atoms): 543 s on 16 vCPUs (Intel Xeon).", "a search for a step's saddles with the learned potential PET-MAD, 2 runs (116 to 124 atoms): 2,028 to 3,746 s each on 16 vCPUs (AMD EPYC, Intel Xeon).", "a search for a fragment's poses among spectators with the learned potential PET-MAD (124 atoms): 476 s on 16 vCPUs (AMD EPYC).", "rev-vdW-DF2 search for a saddle and its ends in our DFT code, with the learned potential PET-MAD choosing the steps (124 atoms): 6,561 s on 16 vCPUs (Intel Xeon).", "r²SCAN+rVV10 single point on a slab in our DFT code, with a search for lower electronic states, 2 runs (116 to 124 atoms): 327 to 446 s each on 16 vCPUs (Intel Xeon).", "optB88-vdW single point on a slab in our DFT code, with a search for lower electronic states, 2 runs (116 to 124 atoms): 125 to 192 s each on 16 vCPUs (Intel Xeon).", "RPBE single point on a slab in our DFT code, with a search for lower electronic states, 2 runs (116 to 124 atoms): 132 to 207 s each on 16 vCPUs (Intel Xeon).", "rev-vdW-DF2 force constants of an adsorbate by finite differences in our DFT code, 2 runs (124 atoms): 757 to 1,231 s each on 16 vCPUs (Intel Xeon)."]}